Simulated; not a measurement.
{"formula": "C12H10O2PbS2", "space_group": "P2_1/c", "property": "Bader charges", "method": {"name": "r²SCAN+rVV10, with Bader's analysis of the density", "program": "our DFT code", "known_error": "In our tests on over 100 crystals, our DFT code's and VASP's mean charges of an element differed by 0.01 e in the median, and by about 0.3 e at most, in perchlorates, where our DFT code's match a calculation with all the electrons."}, "notes": ["Sites are numbered by element in the order of the structure's list, and are given only where an element's atoms differ by 0.05 e or more.", "A Bader charge is not an oxidation state: in a salt it's usually smaller, and in an alloy it also counts how the atoms share the space.", "Our own script averages the atoms' charges, and gives any maximum of the density on a bond between two like atoms of a non-metal or metalloid to those atoms.", "The values leave out spin–orbit coupling.", "The remaining notes are on the crystal's structure and ground state.", "Without spin–orbit coupling, the gap in r²SCAN+rVV10 of a compound of Pb, Bi or Po can be far wider than the real one, as it is in PbTe and Bi₂Te₃.", "With spin–orbit coupling a gap in r²SCAN+rVV10 is usually too narrow, so it needn't be nearer the real one than the gap without."], "caution": "The crystal's structure or ground state is in some doubt; see the notes after the results.", "values": {"mean_charges_e": {"Pb": 1.12, "H": 0.18, "C": 0.04, "O": -1.22, "S": -0.47}, "charges_of_unlike_sites_e": {"H1": 0.07, "H2": 0.07, "H3": 0.08, "H4": 0.06, "H5": 0.64, "C1": -0.16, "C2": -0.03, "C3": -0.01, "C4": -0.03, "C5": -0.02, "C6": 0.47}, "mean_basin_volumes_Å3": {"Pb": 27.4, "H": 5.1, "C": 10.0, "O": 16.2, "S": 27.5}}, "structure": {"cell": {"a": 14.987, "b": 5.11, "c": 7.554, "beta": 97.71}, "sites": [["Pb", "2a", 0, 0, 0], ["H", "4e", 0.1932, 0.1408, 0.7084], ["H", "4e", 0.2325, 0.6422, 0.5048], ["H", "4e", 0.3529, 0.1419, 0.6652], ["H", "4e", 0.3927, 0.6445, 0.4637], ["H", "4e", 0.491, 0.335, 0.7531], ["C", "4e", 0.2007, -0.0009, 0.3576], ["C", "4e", 0.2364, 0.2985, 0.7645], ["C", "4e", 0.2581, 0.7008, 0.9295], ["C", "4e", 0.3267, 0.2975, 0.741], ["C", "4e", 0.3485, 0.7001, 0.9072], ["C", "4e", 0.3828, 0.0013, 0.3126], ["O", "4e", 0.4719, -0.0083, 0.2892], ["S", "4e", 0.0853, 0.502, 0.8846]], "relaxed_in": "r²SCAN+rVV10", "starting_structure": "a measured one from the Crystallography Open Database"}, "ground_state": {"method": "r²SCAN+rVV10", "program": "our DFT code", "energy_above_hull_meV_per_atom": 184, "magnetic_order": "none"}, "notes_on_the_results": {"notes": ["The remaining notes are on the crystal's structure and ground state.", "The crystal's relaxation moved far from the starting structure."]}, "run_times": {"this_property": ["Our DFT code, r²SCAN+rVV10 single point with Bader charges (54 atoms, 64 k-points): 31 s on 16 vCPUs (AMD EPYC)."]}}